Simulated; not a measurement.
{"formula": "Zr2TaPd9", "space_group": "P4/mmm", "property": "Bader charges", "method": {"name": "r²SCAN, with Bader's analysis of the density", "program": "our DFT code", "known_error": "In our tests on over 100 crystals, our DFT code's and VASP's mean charges of an element differed by 0.01 e in the median, and by about 0.3 e at most, in perchlorates, where our DFT code's match a calculation with all the electrons."}, "notes": ["Sites are numbered by element in the order of the structure's list, and are given only where an element's atoms differ by 0.05 e or more.", "A Bader charge is not an oxidation state: in a salt it's usually smaller, and in an alloy it also counts how the atoms share the space.", "Our own script averages the atoms' charges, and gives any maximum of the density on a bond between two like atoms of a non-metal or metalloid to those atoms.", "Electrons between the atoms, as in an electride, count as an atom's unless the density has a maximum there.", "The values leave out spin–orbit coupling."], "caution": "The crystal's structure or ground state is in some doubt; see the notes after the results.", "structure": {"cell": {"a": 3.979, "c": 11.939}, "sites": [["Zr", "2g", 0, 0, 0.3327], ["Ta", "1a", 0, 0, 0], ["Pd", "1c", 0.5, 0.5, 0], ["Pd", "2e", 0, 0.5, 0.5], ["Pd", "2h", 0.5, 0.5, 0.3304], ["Pd", "4i", 0, 0.5, 0.1619]], "relaxed_in": "r²SCAN", "starting_structure": "a calculated one from the Alexandria database"}, "values": {"mean_charges_e": {"Zr": 1.8, "Ta": 1.52, "Pd": -0.57}, "charges_of_unlike_sites_e": {"Pd1": -0.49, "Pd2": -0.6, "Pd3": -0.61, "Pd4": -0.55}, "mean_basin_volumes_Å3": {"Zr": 12.5, "Ta": 13.4, "Pd": 16.7}}, "ground_state": {"method": "r²SCAN", "program": "our DFT code", "energy_above_hull_meV_per_atom": 86, "magnetic_order": "ferromagnetic", "kind_of_order_is_decided_in_this_method": false}, "notes_on_the_results": {"notes": ["The remaining notes are on the crystal's structure and ground state.", "The magnetic order is undecided, since the lowest states are too close to rank with confidence. DFT often gives a metal weak moments that the real one lacks, so this one's may not be real.", "The moments vanish in a run with spin–orbit coupling, so the magnetic order that is given may exist only without it."]}, "run_times": {"this_property": ["Our DFT code, r²SCAN single point with Bader charges (12 atoms, 648 k-points, spin-polarised): 53 s on 16 vCPUs (Intel Xeon)."]}}